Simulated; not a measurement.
{"formula": "La4Ti5Te3O24", "space_group": "P1", "property": "refractive index and optical absorption", "method": {"name": "r²SCAN by independent particles, moved to HSE06's gap, without excitons, local fields, phonons or spin–orbit coupling", "program": "dft", "known_error": "In our tests on 54 crystals with direct gaps over 1.2 eV, it missed the refractive index measured below the gap by 3% on average, while Abbe numbers were about a quarter too high, and absorption near the edge was often only half the measured."}, "notes": ["If p, d or f levels of Te form a band edge, spin–orbit coupling mixes them, which can brighten a weak or forbidden transition, though not one that parity forbids, and can shrink the spread between polarisations. r²SCAN misplaces the f levels of La, so the transitions from or to them are unreliable.", "The onsets share the error of HSE06's gap. In our tests on 25 oxides of early transition metals to which it gave 2 to 4 eV, HSE06 missed the measured gap, mostly an edge of absorption, by 0.4 eV on average, and was usually too wide.", "Coordinates of k are in the reciprocal axes of the conventional cell.", "The remaining notes are on the crystal's structure and ground state.", "The gap in r²SCAN is typically 20 to 30% too narrow, by our tests."], "caution": "The crystal's structure or ground state is in some doubt; see the notes after the results.", "structure": {"cell": {"a": 7.175, "b": 7.343, "c": 10.601, "alpha": 112.32, "beta": 109.23, "gamma": 91.22}, "sites": [["La", "1a", 0, 0, 0], ["La", "1a", 0.0374, 0.407, 0.4521], ["La", "1a", 0.51, 0.9926, 0.5022], ["La", "1a", 0.5639, 0.408, -0.0386], ["Ti", "1a", 0.1071, 0.5837, 0.1425], ["Ti", "1a", 0.1108, 0.0046, 0.6493], ["Ti", "1a", 0.6049, 0.5199, 0.6227], ["Ti", "1a", 0.6226, 0.0162, 0.167], ["Ti", "1a", 0.9437, 0.8636, 0.3349], ["Te", "1a", 0.442, 0.8446, 0.8251], ["Te", "1a", 0.4239, 0.3779, 0.2903], ["Te", "1a", 0.9618, 0.3713, 0.8039], ["O", "1a", 0.1002, 0.1117, 0.513], ["O", "1a", 0.0748, 0.6809, 1.0062], ["O", "1a", 0.1821, 0.9026, 0.8198], ["O", "1a", 0.1432, 0.3864, 0.249], ["O", "1a", 0.1986, 0.8205, 0.3091], ["O", "1a", 0.2228, 0.2815, 0.8207], ["O", "1a", 0.3528, 0.0995, 0.1526], ["O", "1a", 0.3341, 0.5889, 0.6706], ["O", "1a", 0.3988, -0.0229, 0.6925], ["O", "1a", 0.3797, 0.491, 0.1491], ["O", "1a", 0.4248, 0.2873, 0.4424], ["O", "1a", 0.5052, 0.7616, -0.0136], ["O", "1a", 0.515, 0.629, 0.4567], ["O", "1a", 0.6034, 0.0896, -0.0147], ["O", "1a", 0.6682, 0.9267, 0.3142], ["O", "1a", 0.6289, 0.3608, 0.7312], ["O", "1a", 0.6817, 0.3155, 0.2858], ["O", "1a", 0.6895, 0.7814, 0.7922], ["O", "1a", 0.8679, 0.0792, 0.6767], ["O", "1a", 0.8557, 0.615, 0.1734], ["O", "1a", 0.8987, 0.0298, 0.2109], ["O", "1a", 0.8325, 0.4828, 0.5964], ["O", "1a", 0.9382, 0.3178, 0.9635], ["O", "1a", 0.9902, 0.7647, 0.4844]], "relaxed_in": "r²SCAN", "starting_structure": "a calculated one from the Materials Project"}, "values": {"refractive_index_at_long_wavelengths": 2.09, "electronic_permittivity": 4.37, "refractive_index_at_589_nm": 2.15, "refractive_index_at_589_nm_by_polarisation": {"at 33° from b": 2.07, "at 33° from a": 2.18, "nearly perpendicular to the ab plane": 2.2}, "birefringence_at_long_wavelengths": 0.115, "birefringence_at_589_nm": 0.136, "abbe_number": 23, "onset_of_direct_absorption_at_1_per_μm_eV": 3.33, "onset_above_band_gap_eV": 0.07, "onset_of_direct_absorption_at_10_per_μm_eV": 4.34, "direct_absorption_at_589_nm_per_μm": 0, "efficiency_of_an_ideal_solar_cell_0.5_μm_thick_by_direct_absorption_percent": 1.8}, "ground_state": {"method": "r²SCAN", "program": "dft", "energy_above_hull_meV_per_atom": 7, "magnetic_order": "none"}, "notes_on_the_results": {"notes": ["Every transition is moved up by 0.95 eV, which makes the least direct gap 3.32 eV, as in HSE06. The band gap in HSE06 is 3.26 eV, and without phonons nothing is absorbed between the two.", "The transition across r²SCAN's least direct gap, at the zone-boundary point k = (0, 0.5, 0), is weak: its Kane energy 2|p|²/m is 0.14 eV, as a mean over polarisations. The first transition at that point whose mean Kane energy is 1 eV or more lies 2.70 eV higher.", "Some polarisation reaches 1 per μm at 3.32 eV, and at 3.42 eV all of them do, a spread of 0.09 eV. The first polarisation lies at 48° from b and the last at 40° from a, 79° apart.", "Up to 10 eV, the mean ε₂, smoothed by 0.1 eV, has peaks of 0.49 at 3.5 eV, 1.0 at 4.5 eV, 4.7 at 6.1 eV and 6.0 at 8.2 eV.", "The remaining notes are on the crystal's structure and ground state.", "The crystal's relaxation moved far from the starting structure."]}, "run_times": {"this_property": ["HSE06 single point with band energies (36 atoms, 30 k-points, bands at 6 k-points): 77 s on 32 vCPUs (AMD EPYC).", "r²SCAN single point with independent-particle optics (36 atoms, 48 k-points, 326 bands, k·p interpolation between the k-points): 2.1 min on 16 vCPUs (AMD EPYC).", "r²SCAN single point with independent-particle optics (36 atoms, 48 k-points, 1 k-point for the optics, 124 empty bands): 79 s on 16 vCPUs (AMD EPYC).", "Together these used 96 vCPU-minutes."]}}